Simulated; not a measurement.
{"formula": "Fr4TlCl5", "space_group": "I4", "property": "spin–orbit splittings at the band edges", "method": {"name": "r²SCAN with spin–orbit coupling", "program": "dft", "known_error": "In our tests on 11 semiconductors with no atom heavier than tellurium, r²SCAN's split-off energies were typically 5% under the measured ones (in Carrier and Wei, arXiv:cond-mat/0403409), while its gaps are usually too narrow, and its spin splittings have had only one test against measurement (Sakano et al., arXiv:1205.3005)."}, "notes": ["The bands, and so the gap, were made self-consistent with spin–orbit coupling, with no atom moved.", "Coordinates of k are in the reciprocal axes of the conventional cell.", "The remaining notes are on the crystal's structure and ground state.", "Nearly all the compounds of Fr from which the hull is built are copies of like elements' compounds, so a missing competing phase is likelier than usual.", "Without spin–orbit coupling, the gap in r²SCAN+rVV10 of a halide of Tl or Pb is typically about 10% too narrow.", "With spin–orbit coupling a gap in r²SCAN+rVV10 is usually too narrow, so it needn't be nearer the real one than the gap without."], "values": {"r²SCAN_gap_without_the_coupling_eV": 4.58, "r²SCAN_gap_with_the_coupling_eV": 4.24, "valence_top_at": "near k = (0.42, 0.44, 0.5)", "conduction_bottom_at": "near k = (0.01, 0, 0.49)", "valence_spin_splitting_meV": 1, "conduction_spin_splitting_meV": 10}, "structure": {"cell": {"a": 10.878, "c": 7.009}, "sites": [["Fr", "8c", 0.0939, 0.2977, 0], ["Tl", "2a", 0, 0, 0.5156], ["Cl", "2a", 0, 0, 0.0986], ["Cl", "8c", 0.0943, 0.2823, 0.5003]], "relaxed_in": "r²SCAN+rVV10", "starting_structure": "a guess, made by putting other elements into another crystal's structure, with its cell estimated from like compounds, by learned potentials and a fit to DFT's volumes"}, "ground_state": {"method": "r²SCAN+rVV10", "program": "dft", "energy_above_hull_meV_per_atom": 53, "magnetic_order": "none"}, "notes_on_the_results": {"notes": ["Without the coupling, neither edge is a threefold level that lies clear of the other bands, so no split-off energy is given.", "Spins at the valence edge: the band's two branches lie 1.2 meV apart. The edge is a valley away from the k-points at which time reversal makes them meet, so it has no linear coefficient.", "Spins at the conduction edge: the band's two branches lie 9.9 meV apart. The edge is a valley away from the k-points at which time reversal makes them meet, so it has no linear coefficient. Of such points the band comes nearest to the edge at the zone-boundary point k = (0.5, 0, 0.5), 10 meV higher, near which its branches part by 2αk, with α of 0.06 eV Å roughly along [1 0 −3] and under 0.05 across it."]}, "run_times": {"this_property": ["r²SCAN single point, 2 runs (10 atoms): 24 s (32 k-points) and 42 s (96 k-points) on 4 vCPUs (Intel Xeon).", "r²SCAN single point with band energies, 3 runs (10 atoms, 32 k-points): from 41 s (bands at 15 k-points) to 78 s (bands at 37 k-points) on 4 vCPUs (Intel Xeon), summing to 3.2 min.", "r²SCAN+SOC single point with band energies (10 atoms, 32 k-points, with a search for the band edges over many further k-points): 7.3 min on 16 vCPUs (Intel Xeon).", "Together these used 2.2 vCPU-hours."]}}